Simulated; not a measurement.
{"material": "amorphous Y₃₉Hf₃₈La₂₃ oxynitride with 45% N", "family": "amorphous high-κ oxides", "design": {"base": "La", "second": "Hf", "second_percent": 38, "third": "Y", "third_percent": 39, "fourth": null, "fourth_percent": 0, "nitrogen": 45}, "nominal_atomic_percent": {"Hf": 15.97, "La": 9.67, "N": 26.09, "O": 31.89, "Y": 16.39}, "method": "One cell of this glass, which learned potentials quenched from the melt and DFT then relaxed. One cell's values scatter about the glass's. Springs kept the hot anions from pairing. So fast a quench leaves more disorder than a real glass has, and the composition may really crystallise or unmix. VASP then calculated the cells in r²SCAN+rVV10 at one k-point, without spin. A cell counts as relaxed if no force is over 0.15 eV/Å. A learned potential proposes how the ions follow a strain or a field, and directions in which it slides are pinned. That can leave one cell's modulus a fifth too high. The moduli are Voigt's averages, an upper bound. Neighbours are counted within 1.32 times the cation's usual distance to its three nearest anions, and their means are over the cations. The mean bond length averages each kind of bond's median. The formation energy is from the elements' crystals and molecules, whose runs had their own cutoff and k-meshes, with no correction. The electrons' responses are plain r²SCAN's. The spectrum is of independent electrons on a finer mesh, with the empty bands raised by HSE06's shift. Tauc's line is fitted where α is 30,000 to 200,000 per cm, and no gap is given where it ends well below the cells' lowest transitions. The index is at 633 nm, from ε∞ in a finite field, with that spectrum's dispersion.", "check_against_measurements": {"summary": "Against measurements on dense films and bulk glasses of oxides and oxynitrides, this method's mean error, and its root-mean-square error in a change, were: density 1% low and 5% (45 cases); Young's modulus 18% low and 21% (29 cases); index 1% high and 3% (34 cases); dielectric constant κ 3% low and 37% (76 cases); Tauc gap 13% low and 23% (31 cases, and 1 with no value). Over amorphous materials of all sorts, they were 1% high and 2% for 50 bond lengths, and 1% high and 13% for 53 coordination numbers. No formation energy or thermal conductivity was compared.", "properties": {"density": {"bar": "met", "least_change_taken_as_resolved": "12%"}, "Young's modulus": {"bar": "missed, with an error in a change of 21% (23% among films), against a bar of 11% and 64% for predicting no change", "least_change_taken_as_resolved": "26%"}, "refractive index": {"bar": "missed, with an error in a change of 4.1% among films, against a bar of 3.5% and 19% for predicting no change", "least_change_taken_as_resolved": "7%"}, "dielectric constant κ": {"bar": "missed, with an error in a change of 37% (45% among films), against a bar of 15% and 90% for predicting no change", "least_change_taken_as_resolved": "57%"}, "Tauc gap": {"bar": "missed, with an error in a change of 23%, against a bar of 9% and 39% for predicting no change", "least_change_taken_as_resolved": "26%"}, "mean bond length": {"bar": "missed, with an error in a change of 2.7% among films, against a bar of 2% and 22% for predicting no change", "least_change_taken_as_resolved": "4%"}, "mean coordination number": {"bar": "missed, with an error in a change of 13% (15% among films), against a bar of 10% and 69% for predicting no change", "least_change_taken_as_resolved": "17%"}}}, "atoms_in_the_cell": {"Hf": 16, "La": 9, "N": 26, "O": 32, "Y": 17}, "density_g_per_cm3": 6.825, "youngs_modulus_gpa": 86.519, "mean_coordination": 5.429, "mean_bond_length_angstrom": 2.275, "formation_energy_ev_per_atom": -2.76, "bulk_modulus_gpa": 85.261, "shear_modulus_gpa": 32.504, "failures": [], "structure_from_the_learned_potential": {"cubic_cell_side_angstrom": 11.662, "positions_angstrom": {"Hf": [[7.317, 9.285, 10.907], [11.28, 1.288, 6.442], [9.417, 5.173, 3.943], [10.84, 3.579, 1.188], [1.68, 4.024, 10.938], [0.691, 9.881, 7.367], [6.865, 0.593, 9.014], [1.754, 0.776, 0.615], [6.932, 10.145, 2.39], [7.539, 7.002, 2.213], [3.101, 0.692, 9.095], [0.373, 11.517, 3.779], [6.423, 7.97, 5.378], [5.935, 5.706, 8.073], [3.242, 3.236, 1.809], [0.638, 7.203, 5.306]], "La": [[10.759, 9.752, 0.99], [8.368, 5.122, 10.893], [2.502, 9.024, 10.128], [9.163, 6.888, 7.155], [7.264, 11.306, 5.822], [3.441, 11.022, 6.039], [4.874, 6.658, 11.559], [11.6, 6.837, 10.122], [4.155, 5.731, 3.737]], "N": [[3.432, 1.53, 7.299], [0.507, 8.063, 3.433], [5.046, 0.993, 9.918], [7.282, 0.117, 3.453], [6.793, 1.603, 7.279], [0.161, 5.214, 0.111], [5.087, 6.518, 5.843], [4.873, 3.248, 3.159], [3.546, 4.324, 0.083], [10.663, 5.877, 5.465], [6.157, 5.174, 10.043], [1.061, 2.687, 0.944], [7.365, 10.246, 8.962], [1.21, 11.069, 1.998], [9.261, 2.438, 1.845], [11.488, 1.678, 4.23], [2.007, 5.653, 5.473], [5.127, 9.144, 10.74], [3.594, 1.263, 1.285], [8.368, 3.528, 4.483], [8.711, 5.403, 1.861], [2.753, 10.445, 8.205], [7.223, 10.909, 0.445], [11.356, 11.605, 8.038], [1.065, 8.332, 0.381], [1.753, 2.242, 9.742]], "O": [[4.33, 7.161, 8.879], [1.638, 5.244, 9.22], [5.04, 0.687, 5.134], [3.213, 7.061, 1.995], [4.372, 4.369, 7.634], [8.196, 9.112, 5.703], [6.899, 2.908, 0.23], [10.254, 10.764, 3.459], [5.933, 5.775, 2.046], [10.986, 8.658, 6.297], [9.4, 9.035, 10.836], [8.718, 1.017, 9.617], [1.004, 2.762, 6.359], [7.172, 7.44, 0.219], [4.91, 10.526, 2.209], [11.173, 4.711, 2.902], [5.438, 9.601, 6.197], [2.192, 4.528, 2.935], [8.147, 6.819, 4.321], [8.648, 8.836, 2.285], [6.884, 7.528, 7.642], [10.714, 0.023, 11.163], [2.676, 11.153, 10.937], [10.436, 2.679, 7.711], [6.206, 8.394, 3.405], [7.645, 4.927, 7.398], [0.237, 8.982, 9.089], [9.307, 0.95, 5.943], [9.589, 6.271, 9.297], [9.918, 3.181, 10.975], [1.965, 8.355, 6.492], [1.061, 11.141, 5.636]], "Y": [[5.453, 9.037, 8.401], [2.256, 3.52, 7.826], [2.282, 9.035, 2.151], [8.513, 3.027, 6.74], [5.058, 2.554, 6.315], [0.771, 3.957, 4.58], [11.021, 1.821, 9.619], [3.206, 6.62, 7.017], [9.783, 8.764, 4.272], [5.183, 3.23, 10.611], [4.837, 11.205, 0.064], [9.814, 10.595, 9.365], [7.104, 3.741, 2.338], [8.523, 1.334, 0.184], [1.021, 6.257, 1.915], [9.257, 1.435, 3.735], [5.135, 0.98, 3.056]]}}, "structure_relaxed_by_dft": {"cubic_cell_side_angstrom": 11.647, "positions_angstrom": {"Hf": [[7.295, 9.269, 10.88], [11.29, 1.28, 6.437], [9.401, 5.175, 3.945], [10.809, 3.591, 1.197], [1.669, 4.029, 10.919], [0.703, 9.864, 7.364], [6.88, 0.603, 9.02], [1.74, 0.786, 0.578], [6.915, 10.134, 2.379], [7.522, 6.999, 2.207], [3.099, 0.668, 9.064], [0.372, 11.517, 3.758], [6.423, 7.947, 5.377], [5.922, 5.692, 8.054], [3.231, 3.237, 1.818], [0.628, 7.207, 5.316]], "La": [[10.756, 9.736, 0.978], [8.347, 5.128, 10.876], [2.52, 8.992, 10.131], [9.149, 6.884, 7.138], [7.268, 11.282, 5.821], [3.435, 10.982, 5.998], [4.864, 6.647, 11.554], [11.579, 6.836, 10.097], [4.155, 5.713, 3.727]], "N": [[3.407, 1.501, 7.264], [0.494, 8.072, 3.439], [5.037, 0.979, 9.894], [7.27, 0.129, 3.422], [6.807, 1.593, 7.277], [0.146, 5.218, 0.1], [5.063, 6.508, 5.842], [4.864, 3.25, 3.154], [3.53, 4.335, 0.098], [10.649, 5.851, 5.476], [6.141, 5.149, 10.038], [1.034, 2.696, 0.913], [7.346, 10.246, 8.93], [1.215, 11.058, 1.978], [9.233, 2.441, 1.852], [11.473, 1.697, 4.204], [1.987, 5.654, 5.469], [5.116, 9.128, 10.727], [3.576, 1.268, 1.27], [8.353, 3.534, 4.488], [8.706, 5.404, 1.865], [2.804, 10.389, 8.184], [7.198, 10.893, 0.429], [11.382, 11.604, 8.045], [1.06, 8.298, 0.39], [1.782, 2.24, 9.742]], "O": [[4.341, 7.143, 8.863], [1.654, 5.249, 9.202], [5.041, 0.685, 5.129], [3.222, 7.068, 1.993], [4.375, 4.339, 7.629], [8.193, 9.11, 5.687], [6.837, 2.856, 0.254], [10.24, 10.769, 3.438], [5.927, 5.758, 2.036], [10.964, 8.633, 6.315], [9.387, 9.021, 10.825], [8.735, 1.018, 9.611], [1.036, 2.742, 6.325], [7.163, 7.429, 0.219], [4.896, 10.514, 2.213], [11.155, 4.729, 2.892], [5.439, 9.591, 6.18], [2.177, 4.515, 2.942], [8.13, 6.803, 4.332], [8.636, 8.83, 2.284], [6.869, 7.513, 7.591], [10.747, 0.019, 11.148], [2.672, 11.13, 10.911], [10.467, 2.684, 7.705], [6.189, 8.368, 3.4], [7.638, 4.902, 7.407], [0.219, 9.006, 9.095], [9.318, 0.945, 5.947], [9.559, 6.288, 9.301], [9.877, 3.171, 10.98], [1.965, 8.342, 6.493], [1.03, 11.116, 5.626]], "Y": [[5.422, 9.031, 8.375], [2.251, 3.51, 7.806], [2.287, 9.036, 2.155], [8.529, 3.013, 6.743], [5.058, 2.533, 6.314], [0.745, 3.974, 4.588], [11.002, 1.817, 9.622], [3.186, 6.59, 7.031], [9.778, 8.774, 4.254], [5.146, 3.216, 10.601], [4.819, 11.206, 0.067], [9.835, 10.563, 9.353], [7.084, 3.735, 2.338], [8.5, 1.345, 0.199], [1.025, 6.265, 1.905], [9.242, 1.446, 3.736], [5.13, 0.98, 3.055]]}}, "run_times": ["melt and quench on the learned potential PET-MAD-S 1.6 (with VASP's single points, to correct its pressure), 6 runs (100 to 102 atoms): 7,806 to 11,979 s each on 4 vCPUs (AMD EPYC).", "r²SCAN+rVV10 relaxation in VASP, 6 runs (100 to 102 atoms): 567 to 3,722 s each on 16 vCPUs (AMD EPYC, Intel Xeon).", "r²SCAN response to a field in VASP, 4 runs (100 to 102 atoms): 2,388 to 12,914 s each on 16 vCPUs (AMD EPYC, Intel Xeon).", "r²SCAN+rVV10 force constants in VASP, 4 runs (100 to 102 atoms): 913 to 1,602 s each on 16 vCPUs (AMD EPYC, Intel Xeon).", "r²SCAN+rVV10 elastic constants in VASP, 6 runs (100 to 102 atoms): 1,638 to 4,686 s each on 16 vCPUs (AMD EPYC, Intel Xeon).", "HSE06 levels in VASP, 4 runs (100 to 102 atoms): 408 to 698 s each on 16 vCPUs (AMD EPYC, Intel Xeon).", "r²SCAN optical spectrum in VASP, 4 runs (100 to 102 atoms): 1,087 to 2,313 s each on 16 vCPUs (AMD EPYC, Intel Xeon)."]}